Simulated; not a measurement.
{"formula": "YZrNbN3", "space_group": "P2_1/m", "property": "orbital make-up of the electronic states", "method": {"name": "r²SCAN, with Löwdin's projections of the states", "program": "our DFT code", "known_error": "In our tests on 61 crystals, our DFT code and VASP agreed within 0.05 eV on a centre and 1 point on a share nine times in ten, but another choice of orbitals often changes a share by 10 to 60% of itself, and typically moves a centre by 0.1 eV, or by 0.3 for an early metal's d and 0.7 for a metal's p."}, "notes": ["Our DFT code projects the states on free atoms' orbitals, made orthogonal by Löwdin's method, and our own script averages over energy, so counts and shares are approximate.", "A shell's centre is the mean energy of the middle 80% of its filled states, over all its element's atoms, and its marks are the means around their 10% and 90% points. Its count includes its share of the bonds, so a formally empty shell has one too.", "What a shell has below the lowest energy that is counted, as in the 2s bands of N, O and F, is left out, so its count can be short.", "Energies are from the Fermi level, and states are counted down to −12 eV. A shell may have gaps between its marks, so its centre is a mean and needn't be a level. Weight in a distant band can pull a mark far out, and the centre too.", "Densities of states are of both spins, and are converged to about 5%, except beside narrow peaks and in dips. Those at the Fermi level are averaged over about 0.1 eV, so beside a steep edge they take in its tail.", "The rest of the states lies in shells that aren't named, such as most elements' outer s, or in no orbital, as between the atoms. Most metals' empty p shells aren't projected on, so their neighbours' counts and shares take in part of that weight.", "The d shell of Y is wide enough to take in part of the neighbours' states, so its weight in the filled states and at the Fermi level can be too high."], "structure": {"cell": {"a": 5.629, "b": 3.243, "c": 8.382, "beta": 103.01}, "sites": [["Y", "2e", 0.1473, 0.25, 0.1891], ["Zr", "2e", 0.7318, 0.25, 0.4491], ["Nb", "2e", 0.3772, 0.25, 0.8683], ["N", "2e", 0.0573, 0.25, 0.6612], ["N", "2e", 0.5412, 0.25, 0.6555], ["N", "2e", 0.7601, 0.25, 0.0066]], "relaxed_in": "r²SCAN", "starting_structure": "a calculated one from the Alexandria database"}, "values": {"filled_shells": {"Y 4d": {"electrons_per_atom": 1.6, "centre_eV": -3.68, "lower_mark_eV": -5.8, "upper_mark_eV": -0.7}, "Zr 4d": {"electrons_per_atom": 2.3, "centre_eV": -3.75, "lower_mark_eV": -5.8, "upper_mark_eV": -0.6}, "Nb 4d": {"electrons_per_atom": 3.5, "centre_eV": -3.22, "lower_mark_eV": -5.8, "upper_mark_eV": -0.4}, "N 2p": {"electrons_per_atom": 4.1, "centre_eV": -4.23, "lower_mark_eV": -5.8, "upper_mark_eV": -2.4}}, "states_at_the_fermi_level_per_eV_per_atom": 0.29, "mean_states_per_eV_per_atom_in_ranges_from_the_fermi_level": {"−1.5 to 0 eV": 0.33, "−0.3 to 0 eV": 0.32, "0 to 0.3 eV": 0.3, "0 to 1.5 eV": 0.22}, "shares_at_the_fermi_level_percent": {"Nb 4d": 47, "N 2p": 21, "Zr 4d": 19, "Y 4d": 8, "the rest": 4}, "states_at_the_fermi_level_per_eV_per_atom_of_its_element": {"Y 4d": 0.14, "Zr 4d": 0.34, "Nb 4d": 0.84, "N 2p": 0.13}}, "ground_state": {"method": "r²SCAN", "program": "our DFT code", "energy_above_hull_meV_per_atom": 42, "magnetic_order": "none"}, "notes_on_the_results": {"notes": ["Within 1.5 eV of the Fermi level the density of states, per eV and atom and averaged over about 0.1 eV, is highest (0.44) at −1.20 eV. It stays above half of that from −1.43 to +0.42 eV. Within 1.5 eV of the Fermi level it is lowest (0.088) at +0.75 eV."]}, "run_times": {"this_property": ["Our DFT code, r²SCAN single point with density of states (12 atoms, 385 k-points, 1,920-point k-mesh for the density of states): 36 s on 16 vCPUs (AMD EPYC)."]}}